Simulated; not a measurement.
{"formula": "NbMn4Rh", "space_group": "F-43m", "property": "magnetic moments under pressure", "method": {"name": "r²SCAN, from cells of slightly less and more volume with the shape and atoms relaxed, at 0 K", "program": "dft", "known_error": "In our tests of r²SCAN on three strongly magnetic metals, the net moment's fall with pressure was within 12% of the measured one in two of them, but three times too small in YFe₂, and in 29 crystals whose d ln m/d ln V was 1 or more, another meta-GGA found no magnetic order in half, and typically differed by a factor of two in the rest."}, "notes": ["r²SCAN can give V, Cr or Mn moments that are too large, or that the real metal lacks, and may then make it far too soft. In one test, on ten metals in which a third or more of the atoms were of those elements and had at least 1 μB, three bulk moduli were 24 to 43% below the measured ones, and the rest within 18%.", "The remaining notes are on the crystal's structure and ground state.", "r²SCAN can give a metal moments that are too large, or that the real one lacks, and can choose the wrong order.", "r²SCAN's large moments on Mn made several metals' volumes over 5% too large in our tests."], "caution": "The crystal's structure or ground state is in some doubt; see the notes after the results.", "structure": {"cell": {"a": 6.956}, "sites": [["Nb", "4a", 0, 0, 0], ["Mn", "16e", 0.6236, 0.6236, 0.6236], ["Rh", "4c", 0.25, 0.25, 0.25]], "relaxed_in": "r²SCAN", "starting_structure": "a calculated one from the Alexandria database"}, "values": {"log_moment_slope_with_log_volume": 1.57, "hydrostatic_bulk_modulus_GPa": 98.2}, "ground_state": {"method": "r²SCAN", "program": "dft", "energy_above_hull_meV_per_atom": 194, "magnetic_order": "antiferromagnetic"}, "notes_on_the_results": {"notes": ["With 2% less and more volume (steps of 0.02 in ln V), and the shape and atoms relaxed, in the same magnetic order, the pressure changes by +2.00 and −1.93 GPa, which is a bulk modulus of 98.2 GPa.", "The integral of the spin density's size, which is 2.29 μB per atom, changes by −3.27% when squeezed and by +2.99% when stretched, so d ln m/d ln V is 1.57.", "The remaining notes are on the crystal's structure and ground state.", "In its magnetic order, a distortion strains the crystal by up to 1.6% and shifts atoms by up to 0.05 Å, which is averaged out in the structure that is given."]}, "run_times": {"this_property": ["r²SCAN relaxation in a fixed cell, 5 runs (12 atoms, 490 k-points, spin-polarised): from 17 s (1 step) to 52 s (4 steps) on 16 vCPUs, summing to 2.9 min."]}}